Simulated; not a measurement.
{"formula": "Fe3Ge2", "space_group": "R-3m", "property": "Raman spectrum", "method": {"name": "harmonic modes at Γ, from force constants by displacements in r²SCAN", "program": "The DFT code, with our own scripts for the modes and their symmetries", "known_error": "In our tests on 8 metals, half of 23 measured Raman lines were met within 2.1%, but three were 13 to 15% off."}, "notes": ["Only a few kinds of bond are examined in naming a mode's motion, so it may also stretch others.", "The lines' areas aren't calculated.", "Scattering by magnons is left out.", "The k-points can move a metal's low modes far: in our tests a denser mesh raised one by half in one metal, and made a large imaginary one real in another.", "The remaining notes are on the crystal's structure and ground state.", "r²SCAN puts the magnetic metals Cr, Fe and Co too low in energy beside many of their compounds, so one that has been made can seem unstable, most of all where that element is among its competing phases.", "r²SCAN can give a metal moments that are too large, or that the real one lacks, and can choose the wrong order."], "caution": "Some of these results are doubtful; see the notes after them.", "values": {"lines_allowed_by_symmetry": 9, "strongest_line_cm-1": null, "strongest_line_percent_of_area": null, "strongest_line_efficiency_1e-9_per_cm_per_sr": null, "total_efficiency_1e-9_per_cm_per_sr": null, "lines": [{"frequency_cm-1": 92, "symmetry": "Eg", "kinetic_energy_and_motion": "Fe 65%, Ge 35%"}, {"frequency_cm-1": 139, "symmetry": "A1g", "kinetic_energy_and_motion": "Ge 88%"}, {"frequency_cm-1": 151, "symmetry": "Eg", "kinetic_energy_and_motion": "Ge 85%"}, {"frequency_cm-1": 181, "symmetry": "Eg", "kinetic_energy_and_motion": "Fe 67%, Ge 33%"}, {"frequency_cm-1": 207, "symmetry": "A1g", "kinetic_energy_and_motion": "Ge 71%, Fe 29%"}, {"frequency_cm-1": 229, "symmetry": "Eg", "kinetic_energy_and_motion": "Fe 85%; stretches Fe–Ge"}, {"frequency_cm-1": 246, "symmetry": "A1g", "kinetic_energy_and_motion": "Fe 82%, Ge 18%; stretches Fe–Ge"}, {"frequency_cm-1": 307, "symmetry": "Eg", "kinetic_energy_and_motion": "Fe 67%, Ge 33%; stretches Fe–Ge"}, {"frequency_cm-1": 316, "symmetry": "A1g", "kinetic_energy_and_motion": "Fe 77%, Ge 23%; stretches Fe–Ge"}], "optical_modes_by_where_symmetry_allows_them": {"Raman": "4A1g + 5Eg", "infrared": "3A2u + 4Eu", "neither Raman nor infrared": "A1u + A2g"}}, "structure": {"cell": {"a": 5.009, "c": 19.053}, "sites": [["Fe", "18h", 0.1649, 0.8351, 0.4398], ["Ge", "6c", 0, 0, 0.1153], ["Ge", "6c", 0, 0, 0.3325]], "relaxed_in": "r²SCAN", "starting_structure": "a guess, made by putting other elements into another crystal's structure, and relaxing or resizing it with learned potentials"}, "ground_state": {"method": "r²SCAN", "program": "dft", "energy_above_hull_meV_per_atom": 24, "magnetic_order": "antiferromagnetic"}, "notes_on_the_results": {"notes": ["In r²SCAN the crystal has no gap, so any laser would be in resonance.", "A separate calculation of its harmonic spectrum, by frozen waves, found no imaginary mode at its own wavevectors."]}, "run_times": {"this_property": ["r²SCAN finite-difference Γ-point phonons with their ground state (20 atoms, 432 k-points, spin-polarised): 44 min on 16 vCPUs (AMD EPYC)."]}}